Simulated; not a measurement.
{"molecule": "Li(OAc)", "what": "The cross section and rate for the ionisation of (acetato)lithium by electrons, with its polarisability, in the gas", "formula": "C2H3LiO2", "ligands": {"OAc": "acetato"}, "about": "Each species is calculated as one molecule in vacuum, in its lowest form found. Molecules are chosen to fill series, and some have never been made.", "series": ["The ions of M(OAc), in the gas", "The ions of LiX, in the gas"], "method": {"structure": "The lowest form found of the neutral, a singlet, from starts that the learned potential OrbMol-v2 proposed. It was relaxed in ωB97X-D3(BJ), in PySCF.", "cross_section": "The binary-encounter-Bethe (BEB) model of Kim and Rudd (Phys. Rev. A 50, 3954), a formula with no fitted constant, on the binding and kinetic energies of Hartree–Fock orbitals from PySCF 2.15.1. Those are in def2-TZVP. The level with the largest share (91%) of the orbital that ωB97X-D3(BJ)'s ion lacks is moved to ωB97M-V's vertical ionisation energy, as is any that lies above that, and the others keep Hartree–Fock's energies, which are often too deep. The rates depend strongly on those levels, so they're rougher than the peak. It's the total over all the ions that a collision gives, but leaves out excitation followed by autoionisation. Orbitals of like energies are listed together.", "on_G₀W₀'s_levels": "The same sum, on ωB97X-D3(BJ)'s orbitals in that basis, with their binding energies from PySCF's G₀W₀ (density-fitted, by analytic continuation), and with no level moved. Each estimates a band of the photoelectron spectrum, without spin–orbit coupling, though beyond about 20 eV a real band often breaks up into satellites. Levels that DFT puts deeper than 40 eV only keep DFT's energies, and are marked so. A level's make-up is Löwdin's, in the free atoms' orbitals.", "dipole_and_polarisability": "ωB97M-V without its VV10 term, in PySCF, with all electrons in x2c-TZVPPall and diffuse functions. The polarisability is the electronic part alone, from the dipole in small static fields."}, "checks_against_measurements": ["On 13 measured peak cross sections of main-group molecules (etchants, CO2 and halides of Si, Ga, Ge and Sn), BEB on Hartree–Fock's levels is off by a mean of 1.54 Å² (20.6%), and it misses the limits that were set beforehand (20% in values, 50% in their differences, and 85% of those with the right sign). Its mean signed error is -9.8%, and its largest is 3.71 Å². Its differences between related molecules are 38% off, and 10 of the 11 that are clearly not zero have the right sign. On those 13, BEB on G₀W₀'s levels is off by 22.7%, and misses the limits too. On 7 more (alcohols, oxides of nitrogen and C2H2), which are too few to judge, the two are off by 12.5% and 20.6%, or 16.1% and 19.5% with a rough value for SiMe4.", "The rates, and the cross sections away from the peak, aren't checked.", "On 240 measured photoelectron bands up to 20 eV, of 50 small closed-shell molecules with no metal (matched in order), G₀W₀ is off by a mean of 0.24 eV (1.6%) and at most 1.0 eV, which passes the limit of 3% that was set beforehand. On 58 measured first bands of closed shells, many with heavy atoms, G₀W₀ is off by a mean of 0.15 eV (1.3%) and at most 0.5 eV, which passes the limit of 3% that was set beforehand. Radicals' aren't checked.", "On 16 measured polarisabilities (of hydrides, halides, three metallocenes and OsO4), ωB97M-V is off by a mean of 0.31 Å³ (3.6%), which passes the limit of 6% that was set beforehand, as do its trends. It had no case like this one, so this counts as unchecked."], "vertical_ionisation_energy_eV": {"ωB97M-V": 10.09, "PBE0-D3(BJ)": 9.86, "r²SCAN-D4": 9.62, "B2GP-PLYP-D3(BJ)": 10.2, "CCSD(T)": 10.11}, "Hartree–Fock_orbitals_[binding_eV,kinetic_eV,electrons]": [[11.2, 60.2, 2], [11.7, 64.9, 2, "moved to the ionisation energy"], [11.8, 57.2, 2], [14.1, 37.8, 2], [14.7, 35.9, 2], [16.4, 34.6, 2], [17.1, 50.7, 4], [19.6, 58.8, 2], [26.7, 38.5, 2], [34.7, 76.6, 2], [37.9, 67.3, 2], [66.3, 97.9, 2], [306.9, 436.0, 4], [557.9, 794.4, 4]], "BEB_cross_section_Å²": {"12 eV": 0.218, "15 eV": 0.917, "20 eV": 2.6, "30 eV": 5.36, "50 eV": 7.88, "70 eV": 8.64, "100 eV": 8.69, "200 eV": 7.25, "500 eV": 4.43, "1000 eV": 2.73}, "its_peak": {"eV": 86, "Å²": 8.75}, "BEB_rate_coefficient_for_Maxwellian_electrons_m³_per_s": {"kT = 2 eV": {"value": 1.5e-16, "with_the_methods'_highest_and_lowest_ionisation_energies": [1.4e-16, 1.7e-16]}, "kT = 3 eV": {"value": 1.3e-15, "with_the_methods'_highest_and_lowest_ionisation_energies": [1.3e-15, 1.4e-15]}, "kT = 5 eV": {"value": 9.4e-15, "with_the_methods'_highest_and_lowest_ionisation_energies": [9.3e-15, 9.9e-15]}, "kT = 10 eV": {"value": 5.3e-14, "with_the_methods'_highest_and_lowest_ionisation_energies": [5.3e-14, 5.5e-14]}}, "on_G₀W₀'s_levels": {"G₀W₀_levels_[binding_eV,kinetic_eV,electrons,make-up]": [[10.2, 64.6, 4, "98% O 2p"], [10.6, 59.2, 2, "72% O 2p"], [13.1, 38.7, 2, "42% C 2p, 33% O 2p"], [13.8, 40.3, 2, "42% C 2p, 27% H 1s"], [15.3, 43.0, 4, "44% C 2p, 38% O 2p"], [15.5, 50.1, 2, "50% O 2p, 24% C 2p"], [17.4, 56.8, 2, "32% O 2p, 20% C 2p"], [23.5, 39.2, 2, "48% C 2s, 26% H 1s"], [29.2, 77.8, 2, "67% O 2s, 29% C 2p"], [32.2, 67.6, 2, "53% O 2s, 27% C 2s"], [57.3, 97.7, 2, "99% Li 1s", "DFT's"], [280.6, 435.5, 4, "99% C 1s", "DFT's"], [521.5, 793.8, 4, "100% O 1s", "DFT's"]], "BEB_cross_section_Å²": {"12 eV": 0.389, "15 eV": 1.28, "20 eV": 3.37, "30 eV": 6.39, "50 eV": 9.09, "70 eV": 9.85, "100 eV": 9.82, "200 eV": 8.11, "500 eV": 4.92, "1000 eV": 3.03}, "its_peak": {"eV": 82, "Å²": 9.93}, "BEB_rate_coefficient_for_Maxwellian_electrons_m³_per_s": {"kT = 2 eV": 2.1e-16, "kT = 3 eV": 1.8e-15, "kT = 5 eV": 1.2e-14, "kT = 10 eV": 6.5e-14}, "agreement": "Its first level, at 10.21 eV, is 1% above ωB97M-V's vertical ionisation energy. Its peak is 13% above that on Hartree–Fock's levels, and its rate at kT = 3 eV is 37% above theirs."}, "in_ωB97M-V": {"dipole_moment_D": 3.29, "mean_polarisability_Å³": 5.72}, "atoms_in_ωB97X-D3(BJ)_Å": "Li 0.000 0.000 0.000; O 0.001 0.503 -1.774; C 1.224 0.175 -1.696; C 2.110 0.329 -2.910; O 1.722 -0.256 -0.612; H 2.956 -0.355 -2.853; H 1.534 0.167 -3.821; H 2.492 1.353 -2.926", "run_times": ["ωB97X-D3(BJ) relaxations of a neutral species, with its vibrations, and its single points in four functionals and with spin–orbit coupling, and its ions at that structure, its Hartree–Fock orbitals and its dipole in small fields, in PySCF (8 atoms): 368 s on 4 vCPUs (AMD EPYC).", "ωB97X-D3(BJ) single points of a neutral and its cation, with the neutral's Hartree–Fock orbitals and G0W0 levels, in PySCF (8 atoms): 21 s on 4 vCPUs (AMD EPYC)."]}